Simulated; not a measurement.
{"material": "amorphous SiO₂/largely crystalline HfO₂ with an oxide layer of 75% Dy and 25% Sc", "family": "dipole layers between amorphous silica and largely crystalline hafnia", "design": {"dopant": "Sc", "codopant": "Dy", "share": 75}, "added_cations_1e14_per_cm2": {"Dy": 5.44, "Sc": 1.81}, "method": "Learned potentials made this structure. NEP89 quenched the two films, and PET-MAD relaxed them, and then, with every mass set to 25 u, melted the middle of the stack at 5000 K, held it at 3200 K for 4.5 ps, cooled it to 1400 K in 9 ps and then to 100 K, and relaxed it. r²SCAN in our DFT code at 500 eV (PAW, Γ point, dipole correction) then relaxed it for up to 12 steps, towards 0.12 eV/Å. Atoms tagged 0 stayed where the potentials put them, and those tagged 2 moved as one body. The undoped stacks' and crystalline oxides' values were calculated beforehand in our DFT code, with the same PAW files. A threshold shift is the vacuum step of a blank, which is the same stack with a layer of HfO₂, less this stack's. The learned potential is poor for open 4f shells, so it melted Y in place of Dy, and only the DFT relaxation tells the two apart. There Dy is trivalent, with its 4f electrons held in the core, so their levels are left out of the gap.", "check_against_measurements": "This method missed its check: for six elements, differences between mean shifts were 0.32 V off, where 0.25 was allowed and predicting no change gives 0.44. That supports a large change's direction, and not its size. The other quantities are unchecked. Measured with Dy alone, in other stacks: about −0.25 V from a 1 nm cap, of which an unknown share reached the interface (Van Elshocht et al., Journal of Vacuum Science and Technology B 27, 209, 2009). Measured with Sc alone, in other stacks: −0.05 V for a whole film of its oxide, with fixed charge taken out (Adachi et al., ECS Transactions 11(4), 157, 2007).", "limits": "There is no silicon channel, gate metal or fixed charge, and the layer was put at the interface by hand. The potentials have no explicit long-range electrostatics. PET-MAD's energies favour large dipoles more than r²SCAN's do, so it probably exaggerates differences between layers. The slab's free faces can set its gap. The melt's height is fixed by an assumed volume for each oxide, which the added thickness mostly repeats.", "note": "This is one small glass. Its step scatters from glass to glass by 0.6 to 1.2 V, depending on the layer, so only the mean of many is a prediction. A state's shares are as our DFT code divides it among the atoms, and another division would give other shares.", "caution": "Some of these results are doubtful; see the notes after them.", "zero_of_the_shifts": "The blank only adds HfO₂ to HfO₂, which should shift nothing, yet its vacuum step lies 0.26 ± 0.05 V from that of the stack with no layer, for an unknown cause. So the zero of these shifts is unsure by about that much, and those from the blank were mostly more negative than the measured ones.", "threshold_shift_of_all_cells_V": {"mean": -0.432, "standard_error": 0.078, "cells": 127, "mean_from_the_stack_with_no_layer": -0.169}, "r2SCAN": {"vacuum_step_hafnia_less_silica_eV": -1.479, "slab_gap_eV": 4.188, "highest_filled_state_shares": {"Si": 0.0, "O": 0.92, "Hf": 0.04, "Dy": 0.03, "Sc": 0.0}, "lowest_empty_state_shares": {"Si": 0.0, "O": 0.4, "Hf": 0.59, "Dy": 0.0, "Sc": 0.0}, "threshold_shift_V": -0.137, "largest_force_left_eV_per_angstrom": 0.095, "dopants": {"Dy": {"effective_coordination_number": 5.44, "oxygen_bond_angstrom": 2.276, "share_of_its_oxygens_on_Si": 0.48, "share_of_its_oxygens_on_Hf": 0.52}, "Sc": {"effective_coordination_number": 4.64, "oxygen_bond_angstrom": 2.04, "share_of_its_oxygens_on_Si": 0.5, "share_of_its_oxygens_on_Hf": 0.4}}, "Si_O_Si_bridges": 40, "oxygens_on_one_Si": 16, "O_O_bonds": 0}, "structure_from_the_learned_potentials": {"cell_angstrom": [10.5, 10.5, 29.0], "elements": "Si O Si O O O O O O Si O O O O Si Si O Si O Si O O O O Si O Si Si O O Si O O Si Si Si O O O Si O Si O O O Si Si Si Si O O O O O O O O O O O Si Si O O Si O O Si O O O O Hf O O O O O O O O O O O Hf Hf Hf O Hf O O O O O Hf Hf O O Hf O Hf O O O Hf O O O O Hf Hf O O Hf O O O O Hf Hf O O Hf Hf O O Hf O O Hf O O O Hf Hf O O O Hf O Hf O Hf O Dy O Dy O O O O Sc Sc Dy O O O O Dy O O Dy Dy O", "tags": "11101010110010101110000110000110000010011010110111100110111000100001110011112122211211121222111221212222121122212221211121121112211112211221222211111111111111111111", "positions_angstrom": [[6.67, 9.269, 10.943], [1.869, 2.536, 10.378], [4.696, 7.403, 13.437], [9.895, 1.526, 6.156], [3.017, 4.065, 12.003], [2.95, 8.216, 5.434], [1.734, 6.875, 12.048], [3.954, 6.67, 8.859], [0.186, 9.469, 15.802], [9.933, 2.039, 16.272], [7.539, 0.433, 5.388], [5.524, 9.154, 5.359], [1.36, 9.461, 11.892], [8.316, 4.594, 7.8], [10.49, 9.717, 11.001], [4.426, 3.384, 8.682], [0.058, 0.689, 10.262], [7.205, 4.588, 8.988], [6.24, 0.423, 14.875], [0.412, 2.685, 6.699], [1.203, 8.597, 7.345], [1.874, 0.763, 8.324], [1.94, 2.366, 6.283], [6.91, 5.962, 9.855], [6.888, 6.408, 11.424], [10.326, 4.081, 6.134], [7.068, 9.426, 5.829], [8.041, 10.284, 8.429], [0.317, 2.795, 8.328], [5.493, 8.681, 9.986], [6.574, 9.332, 15.282], [9.375, 7.399, 7.38], [2.1, 6.208, 6.928], [9.219, 7.242, 5.762], [4.06, 9.236, 6.089], [2.875, 1.327, 7.134], [8.873, 1.91, 15.05], [3.12, 4.274, 8.354], [8.546, 5.795, 5.437], [8.56, 3.925, 11.498], [6.271, 10.254, 12.153], [1.636, 7.568, 6.156], [7.745, 5.247, 12.214], [5.764, 4.244, 8.329], [3.112, 1.894, 17.931], [3.259, 2.641, 11.239], [8.265, 1.59, 6.265], [4.197, 8.246, 9.122], [2.408, 8.256, 11.605], [4.504, 2.902, 10.216], [7.68, 10.112, 9.971], [0.289, 7.352, 5.229], [3.415, 0.221, 6.09], [8.394, 2.75, 12.585], [2.957, 8.603, 10.115], [9.588, 9.929, 8.093], [7.774, 3.569, 10.12], [7.457, 7.923, 11.489], [9.478, 1.284, 17.624], [7.849, 1.303, 7.843], [10.303, 8.498, 8.143], [2.657, 5.803, 8.403], [1.468, 5.888, 9.452], [7.112, 9.356, 7.461], [8.732, 4.411, 6.256], [4.313, 8.902, 7.64], [8.168, 8.371, 5.228], [0.972, 1.673, 9.338], [3.667, 8.496, 12.688], [10.439, 8.505, 9.836], [4.19, 2.051, 7.779], [7.878, 3.098, 5.763], [4.536, 10.011, 17.671], [5.9, 3.734, 19.067], [2.992, 7.227, 17.833], [6.159, 6.281, 18.032], [0.74, 4.311, 23.771], [0.944, 1.635, 15.908], [4.241, 4.312, 23.771], [0.741, 9.56, 23.772], [9.493, 1.902, 21.762], [2.606, 9.839, 18.663], [0.637, 5.802, 20.112], [7.741, 9.559, 23.771], [1.628, 8.762, 16.87], [2.575, 2.705, 16.198], [6.286, 7.452, 19.657], [4.242, 9.56, 23.771], [2.823, 7.889, 19.644], [5.992, 9.877, 21.952], [5.99, 1.904, 21.762], [9.492, 9.877, 21.951], [3.317, 9.684, 16.113], [7.254, 3.85, 16.572], [0.252, 4.444, 18.716], [2.491, 8.41, 23.342], [4.238, 7.12, 23.709], [4.747, 8.758, 19.34], [9.492, 3.16, 23.344], [4.303, 0.871, 20.139], [4.242, 5.745, 22.241], [7.744, 4.311, 23.772], [7.744, 7.118, 23.712], [4.243, 1.87, 23.718], [9.574, 7.308, 19.575], [2.491, 4.629, 21.953], [5.576, 8.512, 14.234], [10.069, 4.387, 11.356], [9.492, 4.624, 21.949], [5.992, 3.16, 23.345], [9.492, 8.409, 23.343], [7.699, 0.918, 20.076], [0.742, 7.118, 23.716], [4.243, 0.498, 22.246], [2.486, 7.156, 21.758], [5.724, 1.156, 17.719], [0.742, 1.869, 23.717], [10.031, 3.716, 16.535], [7.535, 4.762, 18.306], [0.724, 5.301, 15.669], [2.493, 1.907, 21.764], [4.157, 6.244, 20.068], [9.553, 1.589, 19.56], [2.492, 3.162, 23.346], [0.592, 0.361, 20.169], [7.964, 8.455, 19.433], [2.348, 1.221, 19.589], [5.993, 4.628, 21.954], [5.992, 7.153, 21.76], [5.986, 1.857, 19.596], [7.74, 5.938, 20.149], [0.916, 2.724, 19.441], [8.922, 3.506, 19.208], [7.743, 0.495, 22.244], [0.741, 5.747, 22.242], [8.071, 9.11, 14.736], [4.338, 3.95, 16.32], [7.742, 1.868, 23.714], [0.743, 0.497, 22.245], [9.38, 5.934, 18.048], [7.744, 5.744, 22.242], [9.495, 7.153, 21.76], [5.992, 8.41, 23.342], [2.493, 9.881, 21.954], [4.127, 4.282, 13.935], [1.277, 7.182, 15.628], [4.128, 5.338, 17.98], [1.971, 4.147, 14.732], [0.728, 8.174, 18.833], [3.572, 1.418, 12.185], [5.463, 6.516, 12.254], [1.36, 5.108, 11.204], [5.774, 2.498, 15.947], [8.065, 0.66, 13.321], [9.441, 9.746, 12.257], [4.061, 6.349, 14.412], [6.07, 9.03, 16.771], [6.12, 3.414, 14.203], [4.321, 0.123, 13.665], [3.884, 1.872, 14.973], [9.608, 5.858, 14.612], [8.178, 4.058, 14.543], [10.022, 8.187, 14.302], [1.831, 4.609, 17.433]]}, "structure_after_r2SCAN": {"cell_angstrom": [10.5, 10.5, 29.0], "elements": "Si O Si O O O O O O Si O O O O Si Si O Si O Si O O O O Si O Si Si O O Si O O Si Si Si O O O Si O Si O O O Si Si Si Si O O O O O O O O O O O Si Si O O Si O O Si O O O O Hf O O O O O O O O O O O Hf Hf Hf O Hf O O O O O Hf Hf O O Hf O Hf O O O Hf O O O O Hf Hf O O Hf O O O O Hf Hf O O Hf Hf O O Hf O O Hf O O O Hf Hf O O O Hf O Hf O Hf O Dy O Dy O O O O Sc Sc Dy O O O O Dy O O Dy Dy O", "tags": "11101010110010101110000110000110000010011010110111100110111000100001110011112122211211121222111221212222121122212221211121121112211112211221222211111111111111111111", "positions_angstrom": [[6.665, 9.239, 10.916], [1.876, 2.553, 10.342], [4.733, 7.392, 13.413], [9.895, 1.526, 6.156], [3.085, 4.112, 11.866], [2.95, 8.216, 5.434], [1.682, 6.902, 12.048], [3.954, 6.67, 8.859], [0.29, 9.578, 15.455], [10.058, 2.081, 15.982], [7.539, 0.433, 5.388], [5.524, 9.154, 5.359], [1.38, 9.473, 11.877], [8.316, 4.594, 7.8], [10.521, 9.723, 10.962], [4.426, 3.384, 8.682], [0.063, 0.699, 10.249], [7.197, 4.589, 8.961], [6.32, 0.414, 14.733], [0.412, 2.685, 6.699], [1.203, 8.597, 7.345], [1.874, 0.763, 8.324], [1.94, 2.366, 6.283], [6.919, 5.964, 9.825], [6.903, 6.371, 11.398], [10.326, 4.081, 6.134], [7.068, 9.426, 5.829], [8.041, 10.284, 8.429], [0.317, 2.795, 8.328], [5.497, 8.637, 9.97], [6.655, 9.335, 15.17], [9.375, 7.399, 7.38], [2.1, 6.208, 6.928], [9.219, 7.242, 5.762], [4.06, 9.236, 6.089], [2.875, 1.327, 7.134], [8.925, 1.916, 14.845], [3.12, 4.274, 8.354], [8.546, 5.795, 5.437], [8.596, 3.894, 11.366], [6.246, 10.254, 12.084], [1.636, 7.568, 6.156], [7.787, 5.2, 12.131], [5.764, 4.244, 8.329], [3.199, 1.902, 17.602], [3.269, 2.638, 11.186], [8.265, 1.59, 6.265], [4.192, 8.24, 9.111], [2.409, 8.252, 11.587], [4.545, 2.858, 10.193], [7.692, 10.079, 9.965], [0.289, 7.352, 5.229], [3.415, 0.221, 6.09], [8.51, 2.707, 12.43], [2.95, 8.608, 10.097], [9.588, 9.929, 8.093], [7.736, 3.525, 10.051], [7.433, 7.897, 11.5], [9.618, 1.34, 17.341], [7.849, 1.303, 7.843], [10.303, 8.498, 8.143], [2.657, 5.803, 8.403], [1.479, 5.929, 9.454], [7.112, 9.356, 7.461], [8.732, 4.411, 6.256], [4.313, 8.902, 7.64], [8.168, 8.371, 5.228], [0.974, 1.68, 9.327], [3.698, 8.445, 12.633], [10.465, 8.502, 9.823], [4.19, 2.051, 7.779], [7.878, 3.098, 5.763], [4.548, 10.156, 17.42], [5.946, 3.855, 18.761], [3.059, 7.338, 17.501], [6.213, 6.398, 17.699], [0.775, 4.45, 23.439], [1.058, 1.693, 15.577], [4.277, 4.45, 23.439], [0.776, 9.699, 23.439], [9.528, 2.041, 21.43], [2.624, 9.928, 18.346], [0.672, 5.902, 19.779], [7.777, 9.698, 23.438], [1.686, 8.87, 16.546], [2.681, 2.771, 15.887], [6.326, 7.591, 19.304], [4.278, 9.699, 23.439], [2.855, 7.966, 19.314], [6.027, 10.016, 21.619], [6.025, 2.043, 21.43], [9.528, 10.016, 21.618], [3.414, 9.785, 15.792], [7.349, 3.936, 16.306], [0.32, 4.553, 18.361], [2.526, 8.548, 23.01], [4.273, 7.259, 23.377], [4.756, 8.873, 19.082], [9.528, 3.299, 23.012], [4.346, 0.983, 19.806], [4.277, 5.884, 21.909], [7.779, 4.449, 23.44], [7.779, 7.257, 23.38], [4.278, 2.009, 23.386], [9.612, 7.405, 19.233], [2.526, 4.768, 21.621], [5.659, 8.499, 14.131], [10.08, 4.4, 11.174], [9.528, 4.763, 21.617], [6.027, 3.298, 23.013], [9.528, 8.548, 23.01], [7.746, 1.049, 19.756], [0.777, 7.257, 23.383], [4.278, 0.637, 21.914], [2.521, 7.294, 21.426], [5.811, 1.248, 17.449], [0.778, 2.008, 23.385], [10.138, 3.77, 16.189], [7.578, 4.881, 18.013], [0.859, 5.366, 15.323], [2.529, 2.046, 21.431], [4.189, 6.334, 19.734], [9.601, 1.718, 19.251], [2.527, 3.3, 23.014], [0.626, 0.479, 19.85], [8.014, 8.56, 19.078], [2.381, 1.32, 19.269], [6.028, 4.766, 21.621], [6.028, 7.292, 21.427], [6.032, 1.986, 19.29], [7.78, 6.072, 19.82], [0.988, 2.842, 19.1], [8.993, 3.624, 18.872], [7.778, 0.634, 21.912], [0.776, 5.886, 21.91], [8.142, 9.085, 14.636], [4.456, 3.993, 16.043], [7.777, 2.007, 23.381], [0.778, 0.636, 21.913], [9.426, 6.029, 17.712], [7.779, 5.883, 21.91], [9.53, 7.291, 21.428], [6.027, 8.549, 23.009], [2.528, 10.02, 21.622], [4.318, 4.346, 13.714], [1.318, 7.262, 15.361], [4.194, 5.47, 17.611], [2.103, 4.193, 14.415], [0.764, 8.259, 18.488], [3.526, 1.405, 12.127], [5.479, 6.417, 12.261], [1.375, 5.111, 11.183], [5.896, 2.535, 15.711], [8.078, 0.672, 13.186], [9.449, 9.706, 12.184], [4.124, 6.365, 14.434], [6.108, 9.089, 16.656], [6.264, 3.4, 13.956], [4.356, 0.102, 13.573], [4.038, 1.932, 14.756], [9.736, 5.88, 14.283], [8.329, 4.071, 14.334], [10.077, 8.213, 14.028], [1.924, 4.693, 17.106]]}, "notes_on_the_results": {"known_limit": "Where our DFT code holds a lanthanide's 4f shell in the core, it uses pslibrary's PAW files with an added f projector. That projector was set by agreement with VASP, so a repeat in VASP isn't wholly independent. "}, "run_times": ["melt and quench of 2 cells with the learned potential PET-MAD, 64 runs (164 atoms): 2,870 to 5,125 s each on 4 vCPUs (AMD EPYC).", "r²SCAN relaxation in our DFT code, 128 runs (164 atoms): 122 to 1,159 s each on 16 vCPUs (AMD EPYC, Intel Xeon).", "HSE06 single point in our DFT code, 4 runs (164 atoms): 461 to 818 s each on 16 vCPUs (AMD EPYC, Intel Xeon)."]}